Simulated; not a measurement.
{"formula": "Ni9Ga2As", "space_group": "P4/mmm", "property": "Bader charges", "method": {"name": "r²SCAN, with Bader's analysis of the density", "program": "our DFT code", "known_error": "In our tests on over 100 crystals, our DFT code's and VASP's mean charges of an element differed by 0.01 e in the median, and by about 0.3 e at most, in perchlorates, where our DFT code's match a calculation with all the electrons."}, "notes": ["Sites are numbered by element in the order of the structure's list, and are given only where an element's atoms differ by 0.05 e or more.", "A Bader charge is not an oxidation state: in a salt it's usually smaller, and in an alloy it also counts how the atoms share the space.", "Our own script averages the atoms' charges, and gives any maximum of the density on a bond between two like atoms of a non-metal or metalloid to those atoms.", "Electrons between the atoms, as in an electride, count as an atom's unless the density has a maximum there."], "caution": "The crystal's structure or ground state is in some doubt; see the notes after the results.", "values": {"mean_charges_e": {"Ni": -0.09, "Ga": 0.46, "As": -0.15}, "charges_of_unlike_sites_e": {"Ni1": 0.03, "Ni2": -0.15, "Ni3": -0.14, "Ni4": -0.05}, "mean_basin_volumes_Å3": {"Ni": 10.8, "Ga": 10.9, "As": 13.8}}, "structure": {"cell": {"a": 3.535, "c": 10.65}, "sites": [["Ni", "1a", 0, 0, 0], ["Ni", "2e", 0, 0.5, 0.5], ["Ni", "2g", 0, 0, 0.3326], ["Ni", "4i", 0, 0.5, 0.1665], ["Ga", "2h", 0.5, 0.5, 0.3354], ["As", "1c", 0.5, 0.5, 0]], "relaxed_in": "r²SCAN", "starting_structure": "a calculated one from the Alexandria database"}, "ground_state": {"method": "r²SCAN", "program": "our DFT code", "energy_above_hull_meV_per_atom": 14, "magnetic_order": "antiferromagnetic", "kind_of_order_is_decided_in_this_method": false}, "notes_on_the_results": {"notes": ["The remaining notes are on the crystal's structure and ground state.", "The magnetic order is undecided, since the lowest states are too close to rank with confidence. DFT often gives a metal weak moments that the real one lacks, so this one's may not be real."]}, "run_times": {"this_property": ["Our DFT code, r²SCAN single point with Bader charges (24 atoms, 392 k-points, spin-polarised): 82 s on 16 vCPUs (AMD EPYC)."]}}